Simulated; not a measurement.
{"formula": "KBePaS4", "space_group": "P2_1/m", "property": "effective masses", "method": {"name": "r²SCAN without spin–orbit coupling or phonons, as the bare bands' conductivity masses, averaged over each edge's carriers at 300 K", "program": "The DFT code and BoltzTraP2 26.3.1"}, "notes": ["A carrier's mass is the harmonic mean over directions.", "The distance to the next band is the least at one k-point, among the states within 0.1 eV of the edge.", "Values are capped at 50 mₑ. A heavier mass is only rough, and the interpolation's noise can make it far too light.", "In reality an actinide's 5f bands are much changed by spin–orbit coupling and by correlation, which are left out, so the figures for any edge that is made of them are only a rough guide.", "The remaining notes are on the crystal's structure and ground state.", "Few compounds of Pa have been made, so a missing competing phase is likelier than usual.", "The gap in r²SCAN is typically 20 to 30% too narrow, by our tests.", "With spin–orbit coupling a gap in r²SCAN is usually too narrow, so it needn't be nearer the real one than the gap without."], "caution": "Some of these results are doubtful; see the notes after them.", "structure": {"cell": {"a": 6.178, "b": 6.36, "c": 8.643, "beta": 108.83}, "sites": [["K", "2e", 0.2432, 0.25, 0.4436], ["Be", "2e", 0.7215, 0.25, 0.8337], ["Pa", "2e", 0.26, 0.25, 0.9424], ["S", "2e", 0.9129, 0.25, 0.675], ["S", "2e", 0.9354, 0.25, 0.0769], ["S", "4f", 0.4918, 0.5031, 0.7976]], "relaxed_in": "r²SCAN", "starting_structure": "a calculated one from the Alexandria database"}, "values": {"electron_mass_mₑ": 9.4, "electron_masses_by_direction_mₑ": {"along a": 4.5, "along b": 11, "normal to the ab plane": "over 50"}, "electron_density_of_states_mass_mₑ": 15, "effective_density_of_conduction_states_at_300_K_per_cm3": 1.5e+21, "conduction_bottom_at": "Γ", "distance_to_the_next_conduction_band_eV": 0.0, "hole_mass_mₑ": 0.55, "hole_masses_by_direction_mₑ": {"along b": 0.23, "along a": 1.1, "normal to the ab plane": 9.7}, "hole_density_of_states_mass_mₑ": 1.1, "effective_density_of_valence_states_at_300_K_per_cm3": 2.9e+19, "valence_top_at": "Γ", "distance_to_the_next_valence_band_eV": 0.57}, "ground_state": {"method": "r²SCAN", "program": "dft", "energy_above_hull_meV_per_atom": 43, "magnetic_order": "none"}, "notes_on_the_results": {"notes": ["Electrons, whose edge lies at Γ: 4.50 mₑ along a, 10.7 along b and 370 normal to the ab plane, with a harmonic mean of 9.41. Their density-of-states mass, with all bands and valleys, is 15.4 mₑ. At the edge's own wavevector, the next band lies 0.07 eV higher. Among the states within 0.1 eV of the edge, that vertical distance falls to zero."], "on_the_method": {"known_error": "We have no test on bands as narrow as its electrons', whose masses depend strongly on the functional, and whose real carriers often hop as small polarons."}}, "run_times": {"this_property": ["r²SCAN single point with band energies, 6 runs (14 atoms, 30 k-points): from 8 s (bands at 55 k-points) to 43 s (bands at 320 k-points) on 16 vCPUs (Intel Xeon), summing to 2.1 min.", "r²SCAN single point with band energies (14 atoms, 30 k-points, bands at 1 k-point): 18 s on 4 vCPUs (Intel Xeon).", "BoltzTraP2, band interpolation and Boltzmann transport (14 atoms, 9 bands, 798 irreducible k-points): 26 s on 4 vCPUs (Intel Xeon).", "Together these used 37 vCPU-minutes."]}}